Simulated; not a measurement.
{"fragment": "SiBrCl2", "formula": "SiBrCl2", "face": "ZrSi₂(021)", "about": "Part of a network of reactions for the thermal atomic layer deposition of ZrSi2 on itself. The slab was cut from the crystal at rev-vdW-DF2's lattice (a = 3.698, b = 14.789, c = 3.674 Å), and is 8.9 Å thick, with its lowest 56% of atoms held and Si outermost. In rev-vdW-DF2 it had the lowest surface energy, by only 2.8%, of 36 endings of 9 low-index faces that aren't polar, each in its smallest cell, at chemical potentials midway between those of the film's equilibria with its two neighbouring solids. In rev-vdW-DF2's tests of this slab with Cl, CO and an adatom, a finer k-mesh than the energies' moved an energy of adsorption by up to 0.02 eV (1.3%), a wider cell (where the site was the same) by 0.03 eV (2.3%), and more held layers by 0.10 eV (7.1%), where the percentages are of those energies' mean size. By rev-vdW-DF2's static energies this ending would take up more Si even at the film's Si-poor limit, so a lone fragment here binds to a face that would probably be partly covered.", "method": "Plane-wave PAW DFT. rev-vdW-DF2 made the structures and vibrations, from starts that learned potentials proposed, and r²SCAN+rVV10, optB88-vdW and RPBE are single points on those structures. optB88-vdW is close kin to rev-vdW-DF2, so their agreement shows little, and RPBE has no dispersion, so it binds large fragments too weakly. A star marks what is adsorbed. Each fragment is alone in its cell on a clean face, where a film that grows is crowded and rough. Energies are electronic, with no zero-point energy unless they say so. The slab is Zr18Si36, with its lowest 30 atoms held, in a cell of 0.92 nm² by 25 Å, with a dipole correction. Its k-mesh is 2×2 shifted for structures and 3×3 for energies, which are extrapolated from a Gaussian smearing of 0.2 eV. Each energy had a search for lower electronic states. rev-vdW-DF2's also tested for a magnet, and the other methods have spin only where it found one. Free molecules and solids were relaxed in rev-vdW-DF2 too, in cells and meshes of their own, and each method has one cutoff for them and the slab. Atoms count as bonded within 1.22 times the sum of their covalent radii plus 0.1 Å, and hollows of different stacking aren't told apart. Wavenumbers are with the slab held still, so by the reduced mass the stretch of a bond to one of its atoms is too low, by up to about half where that atom is much the lighter.", "search": "The learned potential PET-MAD relaxed 112 starts, which were made by docking it at random sites. It then tried 64 changes to the lowest. Another learned potential relaxed 144 more starts. DFT relaxed 5 of the proposed structures.", "known_errors": ["Against 9 binding energies of H, O and small molecules on Ru, Rh and Ir, derived from measurements, the mean absolute error was 0.33 eV (29% of the mean size) in rev-vdW-DF2, 0.49 (43%) in r²SCAN+rVV10, 0.33 (29%) in optB88-vdW and 0.29 (25%) in RPBE. In rev-vdW-DF2, all of them were too strong. RPBE's error is mostly that of NH₃ and two alkanes, which it binds too weakly or not at all. In rev-vdW-DF2, 7 differences between them of over 0.2 eV (0.61 on average) were 25% off, and 100% had the right sign. So rev-vdW-DF2 missed our pass mark (0.2 eV and 25%, with differences under 50% off and 85% right in sign). Trends between faces are barely tested. No measured case had a halogen, a precursor or a large ligand, or was on Mo or a compound.", "A random 75 early fragments were searched again, about three times as hard and from another seed. In rev-vdW-DF2 that found a state over 0.1 eV lower (3% of a mean formation energy) in 6 of them, by at most 0.8 eV. The larger ones among them had had about 50 to 65 starts on PET-MAD, where later ones have 112."], "first_starts_that_became_something_else_on_PET-MAD": {"SiBrCl* + Cl*": 18, "SiCl2* + Br*": 10, "SiCl* + Br* + Cl*": 1}, "formation_energy_eV": {"reaction": "2 HCl(g) + SiH4(g) + HBr(g) → SiBrCl2* + 3.5 H2(g)", "rev-vdW-DF2": -3.54, "r²SCAN+rVV10": -3.71, "optB88-vdW": -3.65, "RPBE": -2.36, "range": "1.35 eV, 41% of their mean size (0.17 eV without RPBE)", "signs": "agree"}, "in_rev-vdW-DF2": {"bonded": "Si to 1 Si; Br to 1 Zr", "bonds_to_the_slab_Å": {"Si2–Si(s)": [2.31], "Br4–Zr(s)": [3.13]}, "own_bonds_Å": {"Cl1–Si2": 2.07, "Si2–Cl3": 2.07, "Si2–Br4": 2.29}, "bader_charge_e": -0.48, "bader_charges_e": {"Cl1": -0.73, "Si2": 1.63, "Cl3": -0.73, "Br4": -0.64}, "work_function_eV": {"clean": 4.95, "with_it": 4.93}, "d_band_centre_of_the_bonded_atoms_when_clean_eV": 1.3, "largest_move_of_a_slab_atom_Å": 0.25, "wavenumbers_cm-1": "28 37 43 66 76 105 132 150 245 383 505 528", "poses_and_their_eV_above_it_on_the_structures_mesh": [["Si to 1 Si; Br to 1 Zr", 0.0], ["Cl to 1 Zr; Si to 1 Si", 0.01], ["Cl to 1 Zr; Si to 2 Si; Br to 1 Zr", 0.16]], "structure_Å": "Cl1 0.00 0.00 2.66; Si2 0.27 1.81 1.69; Cl3 1.84 2.74 2.65; Br4 -1.60 3.05 2.10; Si(s) 0.45 1.69 -0.61; Zr(s) -1.89 3.26 -1.01"}, "run_times": ["a search for a fragment's poses with the learned potential PET-MAD (58 atoms): 229 s on 16 vCPUs (AMD EPYC).", "relaxations with a learned potential, and not DFT (58 atoms): 13 s on one shared H100.", "rev-vdW-DF2 relaxation of a slab, 6 runs (54 to 58 atoms): 18 to 101 s each on 16 vCPUs (AMD EPYC, Intel Xeon).", "rev-vdW-DF2 single point on a slab, with a search for lower electronic states, 4 runs (54 to 58 atoms): 11 to 232 s each on 16 vCPUs (AMD EPYC, Intel Xeon).", "r²SCAN+rVV10 single point on a slab, with a search for lower electronic states, 2 runs (54 to 58 atoms): 103 to 105 s each on 16 vCPUs (Intel Xeon).", "optB88-vdW single point on a slab, with a search for lower electronic states, 2 runs (54 to 58 atoms): 38 to 50 s each on 16 vCPUs (Intel Xeon).", "RPBE single point on a slab, with a search for lower electronic states, 2 runs (54 to 58 atoms): 16 to 20 s each on 16 vCPUs (AMD EPYC, Intel Xeon).", "rev-vdW-DF2 force constants of an adsorbate by finite differences in the DFT code (58 atoms): 320 s on 16 vCPUs (Intel Xeon)."]}